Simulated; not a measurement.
{"formula": "Y2RuPt", "space_group": "P4/mmm", "property": "relaxed structure and formation energy", "method": {"name": "r²SCAN", "program": "our DFT code", "known_error": "On alloys and other crystals with few anions or none in our tests, it missed measured formation enthalpies by 0.05 eV per atom and volumes by 1.5% on average. Its competing phases and elements may have used any of our builds. Put on one zero, their energies agreed within 0.13 meV per atom in nine of ten, but about one magnetic run in fifty ended in another state."}, "notes": ["A learned potential took the relaxation's first steps, and DFT finished it. No distortion of lower symmetry was looked for, except any that an order of spins or orbitals brings, so the crystal may be unstable against one.", "The values with spin–orbit coupling rest on a further run, with no atom moved. All the others leave it out. In our tests on six compounds, our DFT code and VASP differed by 0.01 eV per atom on average in the coupling's effect on the formation energy.", "The hull is built from a list of measured and predicted phases of these elements, in the same method. Most of those were relaxed by a learned potential and then loosely by DFT, which in a few left the potential's cell as it was.", "In our tests the cohesive energies of 22 transition metals missed by 0.4 eV per atom on average, and a compound carries its elements' errors in proportion.", "The states at the Fermi level are averaged over about 0.1 eV.", "The formation energy is relative to hcp Y (ferromagnetic in r²SCAN, unlike the real metal; the moments lower that metal by about 40 meV per Y atom), hcp Ru and fcc Pt."], "structure": {"cell": {"a": 4.817, "c": 3.494}, "sites": [["Y", "2e", 0, 0.5, 0.5], ["Ru", "1a", 0, 0, 0], ["Pt", "1c", 0.5, 0.5, 0]], "relaxed_in": "r²SCAN", "before_relaxation": {"source": "a calculated one from the Alexandria database", "space_group": "P4/mmm", "cell": {"a": 4.856, "c": 3.494}, "sites": [["Y", "2e", 0, 0.5, 0.5], ["Ru", "1a", 0, 0, 0], ["Pt", "1c", 0.5, 0.5, 0]]}}, "values": {"formation_energy_eV_per_atom": -0.819, "energy_above_hull_meV_per_atom": 32, "cohesive_energy_eV_per_atom": 5.87, "band_gap_eV": 0.0, "states_at_fermi_level_per_eV_per_atom": 0.35, "unenhanced_sommerfeld_coefficient_mJ_per_K2_per_mol_of_atoms": 0.83, "density_g_per_cm3": 9.71, "volume_Å3_per_atom": 20.26, "magnetic_order": "none", "formation_energy_with_spin_orbit_eV_per_atom": -0.803, "band_gap_with_spin_orbit_eV": 0.0, "states_at_fermi_level_with_spin_orbit_per_eV_per_atom": 0.34, "dimensions_of_bonding": 3, "is_polar": false, "nearest_neighbours_Å": {"Y–Pt": 2.98, "Y–Ru": 2.98}, "neighbours": {"Y": "4 Ru at 2.98 Å, 4 Pt at 2.98 Å and 6 Y (4 at 3.41 and 2 at 3.49 Å)", "Ru": "8 Y at 2.98 Å, 4 Pt at 3.41 Å and 2 Ru at 3.49 Å", "Pt": "8 Y at 2.98 Å, 4 Ru at 3.41 Å and 2 Pt at 3.49 Å"}, "lowest_mixture_of_other_formulas": [{"formula": "Y3Ru2Pt", "space_group": "P4/mmm", "share_of_atoms": 0.75, "formation_energy_eV_per_atom": -0.671, "structure_is_from": "Alexandria"}, {"formula": "YPt", "space_group": "Pnma", "share_of_atoms": 0.25, "formation_energy_eV_per_atom": -1.351, "structure_is_from": "the Materials Project"}], "energy_above_that_mixture_meV_per_atom": 23}, "notes_on_the_results": {"notes": ["The crystal lies 32 meV per atom above another structure of this formula, one from Alexandria in space group P4/mmm too but with its atoms arranged differently. That structure has a formation energy of −0.850 eV per atom and 20.2 Å³ per atom, and is listed with 4 atoms in its primitive cell. On its own mesh of k-points, that structure's gap is zero in r²SCAN.", "No lower state came from starting with parallel or opposed spins."]}, "run_times": {"relaxation_and_ground_state": ["The learned potential PET-MAD, first guess at the structure, which DFT may not use (4 atoms): 10 s on 4 vCPUs (AMD EPYC).", "Our DFT code, r²SCAN single point, 10 runs: from 6 s (4 atoms, 175 k-points, spin-polarised) to 37 s (8 atoms, 192 k-points, spin-polarised, light settings) on 4 vCPUs, summing to 2.8 min.", "Our DFT code, r²SCAN relaxation (4 atoms, 448 k-points, 4 steps): 7 s on 4 vCPUs (AMD EPYC).", "Our DFT code, r²SCAN relaxation (4 atoms, 2,548 k-points, 4 steps): 14 s on 16 vCPUs (Intel Xeon).", "Our DFT code, r²SCAN single point with band energies (4 atoms, 512 k-points, bands at 250 k-points): 9 s on 4 vCPUs (AMD EPYC).", "Our DFT code, r²SCAN single point with density of states (4 atoms, 1,728 k-points): 39 s on 4 vCPUs (Intel Xeon).", "Our DFT code, r²SCAN+SOC single point with density of states (4 atoms, 1,728 k-points): 9 s on 16 vCPUs (AMD EPYC).", "Together these used 22 vCPU-minutes."]}}